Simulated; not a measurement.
{"formula": "In2O3", "space_group": "Ia-3", "property": "the elastic constants, and the bulk, shear and Young's moduli", "method": {"name": "small strains, starting from the crystal as relaxed in optB86b-vdW", "program": "VASP 6.6.1", "run_in": "optB86b-vdW", "as_run": ["VASP strained the relaxed crystal, in optB86b-vdW."], "in_general": "The cell is strained slightly along each independent direction, its atoms are relaxed, and the elastic constants are read from the stresses, in the ground state's own method and magnetic order. The moduli are Hill's means for a dense polycrystal at 0 K. They say how a perfect crystal gives at first, and nothing of when it yields or breaks. Our DFT code, VASP or ABINIT gives the forces and stresses, and our own scripts fit the constants to them. Outside our DFT code they also relax the atoms, and they correct VASP's stress for its cutoff."}, "notes": ["VASP strained the relaxed crystal, in optB86b-vdW."], "values": {"bulk_modulus_in_GPa": 153, "shear_modulus_in_GPa": 58, "Young's_modulus_in_GPa": 154}, "structure": {"cell": {"a": 10.212}, "sites": [["In", "8a", 0, 0, 0], ["In", "24d", 0.2838, 0, 0.25], ["O", "48e", 0.0954, 0.1402, 0.6321]], "relaxed_in": "optB86b-vdW", "starting_structure": "a measured one from the Crystallography Open Database"}, "notes_on_the_results": {"notes": ["Elastic constants in GPa (atoms relaxed under strains of about 1%): C₁₁ = 230, C₁₂ = 115, C₄₄ = 58.1.", "A polycrystal, by Hill's mean: bulk modulus 153 GPa, shear modulus 57.8 GPa, Young's modulus 154 GPa, Poisson's ratio 0.33."]}, "run_times": {"this_calculation": ["The learned potential PET-OMat, finite-difference Hessian to precondition DFT's relaxation, 3 runs (40 atoms): 9 to 13 s each on 4 vCPUs (AMD EPYC), summing to 35 s.", "VASP, optB86b-vdW relaxation in a fixed cell for the elastic constants, 3 runs (40 atoms, 32 k-points): from 7.0 min (2 steps) to 19 min (3 steps) on 32 vCPUs, summing to 44 min.", "Together these used 24 vCPU-hours."]}}